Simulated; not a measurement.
{"formula": "CrMnFe2", "space_group": "Immm", "property": "orbital make-up of the electronic states", "method": {"name": "r²SCAN, with Löwdin's projections of the states", "program": "our DFT code", "known_error": "In our tests on 61 crystals, our DFT code and VASP agreed within 0.05 eV on a centre and 1 point on a share nine times in ten, but another choice of orbitals often changes a share by 10 to 60% of itself, and typically moves a centre by 0.1 eV, or by 0.3 for an early metal's d and 0.7 for a metal's p."}, "notes": ["Our DFT code projects the states on free atoms' orbitals, made orthogonal by Löwdin's method, and our own script averages over energy, so counts and shares are approximate.", "A shell's centre is the mean energy of the middle 80% of its filled states, over all its element's atoms, and its marks are the means around their 10% and 90% points. Its count includes its share of the bonds, so a formally empty shell has one too.", "Energies are from the Fermi level, and states are counted down to −12 eV, or −17 for Cr 3d. A shell may have gaps between its marks, so its centre is a mean and needn't be a level. Weight in a distant band can pull a mark far out, and the centre too.", "Densities of states are of both spins, and are converged to about 5%, except beside narrow peaks and in dips. Those at the Fermi level are averaged over about 0.1 eV, so beside a steep edge they take in its tail.", "The rest of the states lies in shells that aren't named, such as most elements' outer s, or in no orbital, as between the atoms. Most metals' empty p shells aren't projected on, so their neighbours' counts and shares take in part of that weight.", "The remaining notes are on the crystal's structure and ground state.", "r²SCAN puts the magnetic metals Cr, Fe and Co too low in energy beside many of their compounds, so one that has been made can seem unstable, most of all where that element is among its competing phases.", "r²SCAN can give a metal moments that are too large, or that the real one lacks, and can choose the wrong order."], "values": {"filled_shells": {"Cr 3d": {"electrons_per_atom": 5.1, "centre_eV": -2.97, "lower_mark_eV": -4.5, "upper_mark_eV": -1.2}, "Mn 3d": {"electrons_per_atom": 5.7, "centre_eV": -2.82, "lower_mark_eV": -4.6, "upper_mark_eV": -1.2}, "Fe 3d": {"electrons_per_atom": 6.7, "centre_eV": -2.8, "lower_mark_eV": -4.7, "upper_mark_eV": -1.0}}, "states_at_the_fermi_level_per_eV_per_atom": 0.39, "mean_states_per_eV_per_atom_in_ranges_from_the_fermi_level": {"−1.5 to 0 eV": 0.89, "−0.3 to 0 eV": 0.36, "0 to 0.3 eV": 0.6, "0 to 1.5 eV": 1.12}, "shares_at_the_fermi_level_percent": {"Fe 3d": 46, "Cr 3d": 23, "Mn 3d": 14, "the rest": 18}, "states_at_the_fermi_level_per_eV_per_atom_of_its_element": {"Cr 3d": 0.35, "Mn 3d": 0.22, "Fe 3d": 0.35}}, "structure": {"cell": {"a": 2.968, "b": 3.965, "c": 8.439}, "sites": [["Cr", "2a", 0, 0, 0], ["Mn", "2c", 0.5, 0.5, 0], ["Fe", "4j", 0.5, 0, 0.2469]], "relaxed_in": "r²SCAN", "starting_structure": "a calculated one from the Alexandria database"}, "ground_state": {"method": "r²SCAN", "program": "our DFT code", "energy_above_hull_meV_per_atom": 52, "magnetic_order": "ferrimagnetic"}, "notes_on_the_results": {"notes": ["Within 1.5 eV of the Fermi level the density of states, per eV and atom and averaged over about 0.1 eV, is highest (1.81) at the upper end of that range. Within 1.5 eV of the Fermi level it is lowest (0.35) at −0.15 eV."]}, "run_times": {"this_property": ["Our DFT code, r²SCAN single point with density of states (4 atoms, 13×13×13 k-mesh, 23×23×23 k-mesh for the density of states, spin-polarised): 25 s on 16 vCPUs (AMD EPYC)."]}}